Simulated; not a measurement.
{"formula": "Sr3Ag4Zn4", "space_group": "Immm", "property": "relaxed structure and formation energy", "method": {"name": "r²SCAN", "program": "dft", "known_error": "On alloys and other crystals with few anions or none in our tests, it missed measured formation enthalpies by 0.05 eV per atom and volumes by 1.5% on average. Its competing phases and elements may have used any of our builds. Put on one zero, their energies agreed within 0.13 meV per atom in nine of ten, but about one magnetic run in fifty ended in another state."}, "notes": ["A learned potential took the relaxation's first steps, and DFT finished it. No distortion of lower symmetry was looked for, except any that an order of spins or orbitals brings, so the crystal may be unstable against one.", "The hull is built from a list of measured and predicted phases of these elements, in the same method. Most of those were relaxed by a learned potential and then loosely by DFT, which in a few left the potential's cell as it was.", "In our tests the cohesive energies of 22 transition metals missed by 0.4 eV per atom on average, and a compound carries its elements' errors in proportion.", "The states at the Fermi level are averaged over about 0.1 eV.", "A label such as Sr1 counts that element's sites, in the structure's order.", "The formation energy is relative to fcc Sr (ferromagnetic in r²SCAN, unlike the real metal; the moments lower that metal by about 8 meV per Sr atom), fcc Ag and hcp Zn.", "Our list of phases has no other structure of this formula, so none was compared."], "structure": {"cell": {"a": 4.36, "b": 4.513, "c": 26.883}, "sites": [["Sr", "2a", 0, 0, 0], ["Sr", "4j", 0.5, 0, 0.3519], ["Ag", "4i", 0, 0, 0.2509], ["Ag", "4j", 0.5, 0, 0.0987], ["Zn", "4i", 0, 0, 0.4522], ["Zn", "4j", 0.5, 0, 0.1966]], "relaxed_in": "r²SCAN", "before_relaxation": {"source": "a calculated one from the Alexandria database", "space_group": "Immm", "cell": {"a": 4.306, "b": 4.622, "c": 27.272}, "sites": [["Sr", "2a", 0, 0, 0], ["Sr", "4j", 0.5, 0, 0.3527], ["Ag", "4i", 0, 0, 0.2524], ["Ag", "4j", 0.5, 0, 0.0975], ["Zn", "4i", 0, 0, 0.4522], ["Zn", "4j", 0.5, 0, 0.195]]}}, "values": {"formation_energy_eV_per_atom": -0.242, "energy_above_hull_meV_per_atom": 34, "cohesive_energy_eV_per_atom": 2.31, "band_gap_eV": 0.0, "states_at_fermi_level_per_eV_per_atom": 0.5, "unenhanced_sommerfeld_coefficient_mJ_per_K2_per_mol_of_atoms": 1.18, "density_g_per_cm3": 6.0, "volume_Å3_per_atom": 24.04, "magnetic_order": "none", "dimensions_of_bonding": 3, "is_polar": false, "nearest_neighbours_Å": {"Zn–Zn": 2.57, "Ag–Zn": 2.62, "Sr–Zn": 3.39}, "neighbours": {"Sr1": "8 Zn at 3.39 Å and 4 Ag at 3.43 Å", "Sr2": "6 Zn (4 at 3.40 and 2 at 3.47 Å) and 8 Ag (4 at 3.41, 2 at 3.48 and 2 at 3.57 Å)", "Ag1": "4 Zn (2 at 2.62 and 2 at 2.66 Å), 4 Ag at 3.14 Å and 4 Sr (2 at 3.48 and 2 at 3.57 Å) [distorted cuboctahedron]", "Ag2": "3 Zn (1 at 2.63 and 2 at 2.64 Å) and 6 Sr (4 at 3.41 and 2 at 3.43 Å)", "Zn1": "1 Zn at 2.57 Å, 2 Ag at 2.64 Å and 6 Sr (4 at 3.39 and 2 at 3.47 Å)", "Zn2": "5 Ag (2 at 2.62, 1 at 2.63 and 2 at 2.66 Å) and 4 Sr at 3.40 Å"}, "lowest_mixture_of_other_formulas": [{"formula": "SrAg2", "space_group": "Imma", "share_of_atoms": 0.491, "formation_energy_eV_per_atom": -0.287, "structure_is_from": "the Materials Project"}, {"formula": "SrZn5", "space_group": "Pnma", "share_of_atoms": 0.436, "formation_energy_eV_per_atom": -0.26, "structure_is_from": "the Materials Project"}, {"formula": "SrAg", "space_group": "Pnma", "share_of_atoms": 0.073, "formation_energy_eV_per_atom": -0.289, "structure_is_from": "the Materials Project"}], "energy_above_that_mixture_meV_per_atom": 34}, "notes_on_the_results": {"notes": ["The relaxed crystal is itself among the listed phases, one from Alexandria.", "No lower state came from starting with parallel spins."]}, "run_times": {"relaxation_and_ground_state": ["The learned potential PET-MAD, first guess at the structure, which DFT may not use (11 atoms): 12 s on 4 vCPUs (AMD EPYC).", "r²SCAN single point, 4 runs (11 atoms): from 13 s (35 k-points, spin-polarised) to 21 s (120 k-points, spin-polarised, light settings) on 4 vCPUs (AMD EPYC), summing to 68 s.", "r²SCAN single point (11 atoms, 432 k-points): 12 s on 16 vCPUs (AMD EPYC).", "r²SCAN relaxation, 2 runs (11 atoms): 12 s (144 k-points, 6 steps) and 19 s (432 k-points, 4 steps) on 16 vCPUs (AMD EPYC).", "r²SCAN single point with band energies (11 atoms, 200 k-points, bands at 171 k-points): 22 s on 16 vCPUs (AMD EPYC).", "Together these used 23 vCPU-minutes."]}}